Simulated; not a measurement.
{"formula": "HoCr4Al8", "space_group": "I4/mmm", "property": "magnetic ordering temperature, exchange couplings and magnons", "method": {"name": "r²SCAN linear response, with a classical Monte Carlo", "program": "Our DFT code and UppASD 6.0.2"}, "notes": ["The spins are turned slightly, with all the electrons free to relax, and the energy is mapped on E = −Σ J e·e over pairs of unit vectors, so a positive J favours parallel spins.", "The Curie–Weiss temperature is much rougher than an ordering temperature, and can have the wrong sign where couplings compete.", "A coupling's neighbours are the number of such pairs that an atom of its first site has, on average.", "The remaining notes are on the crystal's structure and ground state.", "Ho is calculated as trivalent, with its 4f electrons held in the core, so their moment and levels are left out. Its PAW file is pslibrary's, regenerated with an added f projector that was set by agreement with VASP.", "r²SCAN can give a metal moments that are too large, or that the real one lacks, and can choose the wrong order."], "caution": "Some of these results are doubtful; see the notes after them.", "values": {"neel_temperature_without_4f_moments_K": 1710, "mean_field_temperature_without_4f_moments_K": 2580, "curie_weiss_temperature_without_4f_moments_K": -1500, "model_keeps_the_order": true, "magnon_bandwidth_meV": 564, "fastest_magnon_speed_km_per_s": 130, "mean_spins_with_what_they_induce_μB": {"Cr": 2.95}, "chief_couplings": [{"pair": "Cr–Cr", "distance_Å": 2.59, "neighbours": 2, "spins": "opposed", "J_meV": -207.0}, {"pair": "Cr–Cr", "distance_Å": 4.5, "neighbours": 4, "spins": "parallel", "J_meV": 34.3}, {"pair": "Cr–Cr", "distance_Å": 5.19, "neighbours": 10, "spins": "80% opposed", "J_meV": {"from": -9.8, "to": -5.8}}, {"pair": "Cr–Cr", "distance_Å": 6.36, "neighbours": 2, "spins": "parallel", "J_meV": 11.4}, {"pair": "Cr–Cr", "distance_Å": 6.36, "neighbours": 2, "spins": "parallel", "J_meV": -9.2}, {"pair": "Cr–Cr", "distance_Å": 6.87, "neighbours": 4, "spins": "opposed", "J_meV": -13.9}, {"pair": "Cr–Cr", "distance_Å": 6.87, "neighbours": 12, "spins": "33% opposed", "J_meV": -0.4}, {"pair": "Cr–Cr", "distance_Å": 8.2, "neighbours": 4, "spins": "parallel", "J_meV": 5.4}, {"pair": "Cr–Cr", "distance_Å": 8.2, "neighbours": 4, "spins": "parallel", "J_meV": 1.2}]}, "structure": {"cell": {"a": 8.995, "c": 5.183}, "sites": [["Ho", "2a", 0, 0, 0], ["Cr", "8f", 0.25, 0.25, 0.25], ["Al", "8i", 0.3482, 0, 0], ["Al", "8j", 0.275, 0.5, 0]], "relaxed_in": "r²SCAN", "starting_structure": "a calculated one from the Materials Project"}, "ground_state": {"method": "r²SCAN", "program": "our DFT code", "energy_above_hull_meV_per_atom": 0, "magnetic_order_without_4f_moments": "antiferromagnetic"}, "notes_on_the_results": {"notes": ["In this calculation it is a metal. The 4f spins of Ho are left out, since those electrons are held in the core. So these results are for the other spins alone. In the real crystal the 4f spins couple to those, which can change the order, its temperature and its magnons, most where the other spins' own couplings are weak.", "All of one atom's couplings add up to: Cr +666 meV. In such a sum each counts as positive where it favours this order. The model fades them out between 12 and 24 Å, and each sum is of the faded ones, though the chief couplings are given whole. In the model, parallel spins lie 527 meV per spin above this order, with the structure held.", "In the model this order is stable against every small turn, so no spiral, canting or other order lies lower.", "The magnons are from linear spin-wave theory without anisotropy. The higher magnons would be broadened by the electrons' spin flips.", "The response is on a k-mesh of 250 points, with a smearing of 0.1 eV.", "A metal's distant couplings converge slowly. In our test on 142 metals of up to 16 atoms, by the force theorem, a k-mesh 1.5 times as fine, with the couplings faded out by 36 Å, changed the mean-field temperature by a median 1%. It changed those stiffnesses and magnon speeds that we would give as values by a median 3%, and one in ten by over 14%, and it reversed the order's stability against small turns in 9 of the metals."]}, "run_times": {"this_property": ["Our DFT code, r²SCAN single point (26 atoms, 54 k-points, spin-polarised, light settings): 15 s on 4 vCPUs (AMD EPYC).", "Our DFT code, r²SCAN single point with exchange couplings (26 atoms, 250 k-points, spin-polarised): 9.5 min on 16 vCPUs (Intel Xeon).", "UppASD, classical Heisenberg Monte Carlo temperature scan with the model's ground state and spin waves (8 spins and 4,424 couplings per cell, supercells of some thousands of spins): 4.8 min on 4 vCPUs (AMD EPYC).", "Together these used 2.9 vCPU-hours."]}}